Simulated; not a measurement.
{"formula": "MnNi2AuN", "space_group": "P4/mmm", "property": "magnetic moments under pressure", "method": {"name": "r²SCAN, from cells of slightly less and more volume with the shape and atoms relaxed, at 0 K", "program": "dft", "known_error": "In our tests of r²SCAN on three strongly magnetic metals, the net moment's fall with pressure was within 12% of the measured one in two of them, but three times too small in YFe₂, and in 29 crystals whose d ln m/d ln V was 1 or more, another meta-GGA found no magnetic order in half, and typically differed by a factor of two in the rest."}, "notes": ["The values leave out spin–orbit coupling.", "The remaining notes are on the crystal's structure and ground state.", "r²SCAN can give a metal moments that are too large, or that the real one lacks, and can choose the wrong order."], "values": {"log_moment_slope_with_log_volume": 0.67, "hydrostatic_bulk_modulus_GPa": 194}, "structure": {"cell": {"a": 3.844, "c": 3.924}, "sites": [["Mn", "1a", 0, 0, 0], ["Ni", "2e", 0, 0.5, 0.5], ["Au", "1c", 0.5, 0.5, 0], ["N", "1b", 0, 0, 0.5]], "relaxed_in": "r²SCAN", "starting_structure": "a calculated one from the Open Quantum Materials Database"}, "ground_state": {"method": "r²SCAN", "program": "dft", "energy_above_hull_meV_per_atom": 0, "magnetic_order": "antiferromagnetic"}, "notes_on_the_results": {"notes": ["With 2% less and more volume (steps of 0.02 in ln V), and the shape and atoms relaxed, in the same magnetic order, the pressure changes by +4.08 and −3.70 GPa, which is a bulk modulus of 194 GPa. Each 1% of volume changes a by 0.32% and c by 0.36%.", "The integral of the spin density's size, which is 0.88 μB per atom, changes by −1.33% when squeezed and by +1.33% when stretched, so d ln m/d ln V is 0.67."]}, "run_times": {"this_property": ["r²SCAN relaxation in a fixed cell, 6 runs (10 atoms, 800 k-points, spin-polarised, 1 step): 17 to 23 s each on 16 vCPUs (AMD EPYC), summing to 2.0 min."]}}